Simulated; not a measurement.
{"series": "Capture at the levels of Mg_Al–v_Al in wurtzite AlN", "what_changes": "the charge", "about": "These values are gathered from the members' own records, and the series may have further members that aren't given here. A pair of members is compared in the methods that have both. The methods disagree on it if two put it in opposite orders, each by more than any stated margin, and it's otherwise too close to tell if one is within that margin. Signs are counted likewise. A percentage is null where the mean size is within the margin. Agreement between methods doesn't show that they're right.", "quantities": [{"quantity": "the level above the valence band, in eV"}, {"quantity": "the mean of the two charges' relaxation energies, in eV", "methods_and_checks": ["DFT, in supercells of 120 to 224 sites, with the screened hybrid HSE06, r²SCAN with 1/ε∞ of exact exchange (DD-r²SCAN), the middle-range hybrid HISS and plain r²SCAN. Each has its own band edges and its own curves, along the line between the two charges' minima. A small v is a vacancy. These missed their lab check: 20 in HSE06, mostly in GaN, were too large by 0.17 eV on average (53% of their mean), as an offset and not a factor, though changes within a host were good to 28%."], "members": [{"member": "(+1/0)", "note": "+1 is never the stable charge. Its own record has further notes."}, {"member": "(0/-1)", "note": "Its own record has further notes."}, {"member": "(-1/-2)", "note": "Its own record has further notes.", "HSE06": 0.61, "DD-r²SCAN": 0.72, "HISS": 0.82, "r²SCAN": 0.52}, {"member": "(-2/-3)", "note": "Its own record has further notes.", "HSE06": 0.74, "DD-r²SCAN": 0.83, "HISS": 0.9, "r²SCAN": 0.57}], "agreement": {"margin": 0.03, "all methods": {"on_each_member's_sign": {"disagree": 0}, "on_each_pair's_order": {"disagree": 0}}, "DD-r²SCAN against HSE06": {"on_each_member's_sign": {"disagree": 0}, "on_each_pair's_order": {"disagree": 0}, "mean_difference": 0.1, "mean_absolute_difference_as_percent_of_the_mean_size": 14.8, "mean_absolute_difference_in_changes_between_members_as_percent_of_their_mean_size": 15.4}, "HISS against HSE06": {"on_each_member's_sign": {"disagree": 0}, "on_each_pair's_order": {"disagree": 0}, "mean_difference": 0.185, "mean_absolute_difference_as_percent_of_the_mean_size": 27.4, "mean_absolute_difference_in_changes_between_members_as_percent_of_their_mean_size": 38.5}, "r²SCAN against HSE06": {"on_each_member's_sign": {"disagree": 0}, "on_each_pair's_order": {"disagree": 0}, "mean_difference": -0.13, "mean_absolute_difference_as_percent_of_the_mean_size": 19.3, "mean_absolute_difference_in_changes_between_members_as_percent_of_their_mean_size": 61.5}}}, {"quantity": "the classical barrier to capturing a hole, in eV, where the level is in the gap and the curves give one under 2.5", "methods_and_checks": ["DFT, in supercells of 120 to 224 sites, with the screened hybrid HSE06, r²SCAN with 1/ε∞ of exact exchange (DD-r²SCAN), the middle-range hybrid HISS and plain r²SCAN. Each has its own band edges and its own curves, along the line between the two charges' minima. A small v is a vacancy. These missed their lab check: half of 16 in HSE06 were 0.12 to 2.3 eV where the measured activation energy is under 0.09, so a high one doesn't show that the real capture is slow."], "members": [{"member": "(+1/0)", "note": "+1 is never the stable charge. Its own record has further notes."}, {"member": "(0/-1)", "note": "Its own record has further notes."}, {"member": "(-1/-2)", "note": "Its own record has further notes. HSE06's and r²SCAN's rest on an extended curve."}, {"member": "(-2/-3)", "note": "Its own record has further notes. HSE06's is not found, as too few points count. HISS's rests on an extended curve."}]}]}